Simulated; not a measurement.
{"formula": "ZrCuSiP", "space_group": "P4/nmm", "property": "Seebeck coefficient against doping and temperature", "of": {"carriers": "holes"}, "method": {"name": "Boltzmann equation at a constant relaxation time, on HSE06's bands with spin–orbit coupling, as our own script fitted them to its levels and r²SCAN's", "program": "The DFT code and BoltzTraP2 26.3.1", "known_error": "In our tests on five undoped semimetals at 300 K, it had the wrong sign in two, and missed the measured coefficients by 8 to 79 μV/K, while it gave another, Fe₂VAl, a false gap of about 1 eV. In later tests with the DFT code on ScAs and WSi₂, whose bands overlap by over 1 eV, it had the right signs, and missed their small coefficients by up to 7 μV/K. Our only test on a doped crystal whose bands overlap by over 0.1 eV in r²SCAN was Cu₃SbSe₄, which is really a semiconductor, and there it missed measured coefficients by up to 370 μV/K. Our checks add no k-points between the lines that a note describes, so a value can occasionally be off by several times what they show, above all where many bands cross near an edge, as in a supercell."}, "notes": ["Each mass is that of one parabolic band with as many holes and the same conductivity or Seebeck coefficient. Those are of the holes alone, and count the undoped crystal's own among them.", "The values without an axis are for grains of all orientations side by side.", "While one sign of carrier conducts, the coefficient depends on how the relaxation time changes with energy, and not on its length. The second set of values has scattering in proportion to the density of states, which in doped crystals missed measurements by more, nearly always falling short, and sometimes had the wrong sign. Among undoped semimetals it had the measured sign in CoSi, NbP, NbAs, TaAs and ScAs, but on r²SCAN's bands not in Fe₂VAl.", "Doping only moves the Fermi level in the static crystal's bands, which is crude at 10²¹ per cm³. Phonon drag and polarons are left out, and whether the crystal can be so doped or so heated isn't calculated."], "caution": "Some of these results are doubtful; see the notes after them.", "values": {"net_doping_per_cm3": [1e+18, 1e+19, 1e+20, 1e+21], "seebeck_coefficient_microvolt_per_K": {"300 K": [-4, -4, -5, -12], "600 K": [-10, -10, -11, -11], "900 K": [-14, -14, -14, -5]}, "seebeck_coefficient_with_scattering_by_density_of_states_microvolt_per_K": {"300 K": [7, 7, 6, -1], "600 K": [9, 9, 9, 1], "900 K": [11, 11, 10, 4]}, "seebeck_coefficient_by_axis_microvolt_per_K": {"a": {"300 K": [-5, -5, -5, -14], "600 K": [-11, -11, -12, -14], "900 K": [-16, -16, -16, -8]}, "c": {"300 K": [-1, -1, -1, 1], "600 K": [-3, -3, -3, 4], "900 K": [-5, -5, -3, 10]}}, "conductivity_over_relaxation_time_1e18_per_ohm_m_s": {"300 K": [240, 240, 240, 210], "600 K": [240, 240, 240, 210], "900 K": [240, 240, 230, 220]}, "conductivity_over_relaxation_time_by_axis_1e18_per_ohm_m_s": {"a": {"300 K": [310, 310, 310, 260], "600 K": [310, 310, 300, 260], "900 K": [300, 300, 300, 270]}, "c": {"300 K": [97, 97, 97, 96], "600 K": [97, 97, 97, 97], "900 K": [99, 99, 99, 100]}}, "undoped_seebeck_coefficient_microvolt_per_K": {"300 K": -4, "600 K": -10, "900 K": -14}, "undoped_seebeck_coefficient_with_scattering_by_density_of_states_microvolt_per_K": {"300 K": 7, "600 K": 9, "900 K": 11}, "undoped_seebeck_coefficient_by_axis_microvolt_per_K": {"a": {"300 K": -5, "600 K": -11, "900 K": -16}, "c": {"300 K": -1, "600 K": -3, "900 K": -5}}, "undoped_conductivity_over_relaxation_time_1e18_per_ohm_m_s": {"300 K": 240, "600 K": 240, "900 K": 240}, "undoped_conductivity_over_relaxation_time_by_axis_1e18_per_ohm_m_s": {"a": {"300 K": 310, "600 K": 310, "900 K": 300}, "c": {"300 K": 97, "600 K": 97, "900 K": 99}}, "undoped_carriers_of_each_sign_per_cm3": {"300 K": 6.1e+20, "600 K": 6.5e+20, "900 K": 7.2e+20}, "fermi_level_below_the_valence_band_top_eV": {"300 K": [0.47, 0.47, 0.48, 0.61], "600 K": [0.47, 0.47, 0.48, 0.62], "900 K": [0.48, 0.48, 0.49, 0.62]}, "conductivity_mass_in_electron_masses": {"300 K": [0.16, 0.17, 0.17, 0.23], "600 K": [0.17, 0.17, 0.18, 0.23], "900 K": [0.19, 0.19, 0.19, 0.24]}, "seebeck_mass_in_electron_masses": {"300 K": [0.46, 0.46, 0.46, 0.46], "600 K": [0.48, 0.48, 0.48, 0.57], "900 K": [0.52, 0.52, 0.53, 0.64]}, "overlap_of_these_bands_eV": 0.77}, "structure": {"origin_choice": 2, "cell": {"a": 3.578, "c": 9.511}, "sites": [["Zr", "2c", 0.25, 0.25, 0.2713], ["Cu", "2a", 0.75, 0.25, 0], ["Si", "2b", 0.75, 0.25, 0.5], ["P", "2c", 0.25, 0.25, 0.831]], "relaxed_in": "r²SCAN", "starting_structure": "a calculated one from the Materials Project"}, "ground_state": {"method": "r²SCAN", "program": "dft", "energy_above_hull_meV_per_atom": 18, "magnetic_order": "none"}, "notes_on_the_results": {"notes": ["The bands are r²SCAN's, corrected by a fit to HSE06's own levels at 56 k-points. Near the edges the fit misses a point that is left out of it by about 4 meV, on average.", "The bands have an overlap of 0.77 eV. A narrow gap or an overlap can change much with the method, and these results with it. HSE06 was made self-consistent on a thin k-mesh, which can widen a narrow gap by about 0.05 eV.", "Within 0.3 eV of their top, the valence bands have maxima at a point near k = (0.18, 0.14, 0.5) (8 valleys), at a point near k = (0.16, 0.16, 0.42) (8 valleys), at a point near k = (0.18, 0.18, 0.23) (8 valleys, 0.17 eV lower) and at a point near k = (0.19, 0.19, 0.04) (8 valleys, 0.25 eV lower). Here k is in the reciprocal axes of the conventional cell. Valleys with a barrier of under 15 meV between them count as one. Where two bands cross, the interpolation can make the crossing look like a valley.", "The sums count the calculated bands' states within 1.2 eV of the band edges, with BoltzTraP2's limit on the Fermi function's argument (fd._FD_XMAX) set to 60. For the second set, our script finds the mean squared velocity at each energy in bins of 0.005 meV, on up to eight randomly shifted k-meshes.", "BoltzTraP2 interpolated the bands from 2,737 k-points that symmetry leaves distinct, and misses further points in and around the overlap by about 5 meV. The crystal's lattice planes lie up to 9.5 Å apart, so each k-point near a band edge was put on a line of 16 across the zone, at right angles to those planes. As a check, the sums were repeated with lines of half as many, and with a Fourier series that is smoother from one line to the next, and on a coarser mesh of the interpolated bands, each time with other random shifts. That changes the given tables of Seebeck coefficients and conductivities by 3% or less, with a coefficient's size taken as at least 86 μV/K and at most 500.", "If the real crystal has a gap, even HSE06 may leave it too narrow or closed, since the structure was relaxed without one, which can move the bonds that set it.", "The undoped crystal's own electrons and holes change the coefficient by 10 μV/K or more up to 10²¹ per cm³ at 300 K, up to 10²¹ at 600 K and up to 10²¹ at 900 K, and the second set's often at heavier doping and lower temperature too. Those values, of which some even have their sign reversed, hang on the overlap, and on giving electrons and holes the same relaxation time.", "The undoped values hang on the overlap, and the coefficient above all on the assumption that electrons and holes have the same relaxation time. At 300, 600 and 900 K the two sets disagree even in its sign, so the bands alone don't settle it.", "No doping that was calculated gives the coefficient the carriers' own sign, so they have no power factor."]}, "run_times": {"this_property": ["r²SCAN+SOC single point with band energies, 24 runs (8 atoms, 384 k-points): from 11 s (bands at 8 k-points) to 2.2 min (bands at 155 k-points) on 16 vCPUs, summing to 22 min.", "Gaussian-process model of a hybrid's correction to the bands, 3 runs: 2 s each on 4 vCPUs (Intel Xeon), summing to 6 s.", "HSE06+SOC single point with band energies, 2 runs (8 atoms, 36 k-points, light settings): 5.4 min (bands at 20 k-points) and 7.8 min (bands at 26 k-points) on 16 vCPUs (AMD EPYC).", "BoltzTraP2, band interpolation and Boltzmann transport, 4 runs (8 atoms, 7 bands): from 1.7 min to 3.6 min (both of those: 2,737 irreducible k-points) on 4 vCPUs (Intel Xeon), summing to 10 min.", "BoltzTraP2, band interpolation and search for valleys (8 atoms, 7 bands, 731 irreducible k-points): 35 s on 4 vCPUs (Intel Xeon).", "Together these used 10 vCPU-hours."]}}